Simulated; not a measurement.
{"formula": "Mg2FePtO6", "space_group": "R3", "property": "magnetic moments under pressure", "method": {"name": "r²SCAN+U (U = 2.5 eV on Fe), from cells of slightly less and more volume with the shape and atoms relaxed, at 0 K", "program": "dft", "known_error": "In our tests of r²SCAN on three strongly magnetic metals, the net moment's fall with pressure was within 12% of the measured one in two of them, but three times too small in YFe₂, and in 29 crystals whose d ln m/d ln V was 1 or more, another meta-GGA found no magnetic order in half, and typically differed by a factor of two in the rest."}, "notes": ["The values leave out spin–orbit coupling.", "The remaining notes are on the crystal's structure and ground state.", "r²SCAN+U can choose the wrong magnetic order, or give one to a crystal that really has none."], "caution": "The crystal's structure or ground state is in some doubt; see the notes after the results.", "structure": {"cell": {"a": 5.125, "c": 13.794}, "sites": [["Mg", "3a", 0, 0, 0], ["Mg", "3a", 0, 0, 0.2838], ["Fe", "3a", 0, 0, 0.488], ["Pt", "3a", 0, 0, 0.7968], ["O", "9b", 0.0207, 0.6503, 0.0579], ["O", "9b", 0.0319, 0.3575, 0.5527]], "relaxed_in": "r²SCAN+U (U = 2.5 eV on Fe)", "starting_structure": "a calculated one, made by putting other elements into a structure from the Materials Project or the Crystallography Open Database and relaxing it with the learned potential PET-OMat"}, "values": {"log_moment_slope_with_log_volume": 0.29, "hydrostatic_bulk_modulus_GPa": 167}, "ground_state": {"method": "r²SCAN+U", "program": "dft", "energy_above_hull_meV_per_atom": 59, "magnetic_order": "ferromagnetic"}, "notes_on_the_results": {"notes": ["With 2% less and more volume (steps of 0.02 in ln V), and the shape and atoms relaxed, in the same magnetic order, the pressure changes by +3.49 and −3.19 GPa, which is a bulk modulus of 167 GPa. Each 1% of volume changes a by 0.28% and c by 0.44%.", "The integral of the spin density's size, which is 0.49 μB per atom, changes by −0.60% when squeezed and by +0.56% when stretched, so d ln m/d ln V is 0.29. The net moment doesn't change.", "The remaining notes are on the crystal's structure and ground state.", "The Fe ions lie on a symmetry axis and, by a rough count from the net moment, may have their d level partly filled. Uniform strains that split it led to no clearly lower state, but no run started from a Jahn–Teller distortion that alternates from ion to ion. So r²SCAN+U could have missed a gap that needs such a distortion, or an order of the orbitals or charges.", "The crystal comes out as a metal with its U, which suits insulators: a U favours moments, and an order of charges or orbitals that would open a gap can be missed."]}, "run_times": {"this_property": ["r²SCAN+U relaxation in a fixed cell, 5 runs (10 atoms, 10×10×10 k-mesh, spin-polarised): from 37 s (2 steps) to 62 s (4 steps) on 16 vCPUs (AMD EPYC), summing to 4.3 min."]}}